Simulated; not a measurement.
{"material": "LaOs₂ on AlN(0001)", "family": "contacts to nitride semiconductors", "design": {"semiconductor": "AlN", "face": "(0001)", "contact": "LaOs2"}, "name": "LaOs₂ on AlN(0001)", "semiconductor": "AlN", "semiconductor_face": "(0001)", "contact": "LaOs2", "contact_structure": "relaxed from COD 1537874", "contact_space_group": "Fd-3m", "spin": "none, so any magnetic order is left out", "terminating_element": null, "segregated_element": null, "method": "Periodic cells of alternating semiconductor and contact, each with two interfaces and its own orientation of the contact, which takes the strain. The learned potential PET-MAD chose each cell's endings and arrangement. Our DFT code then relaxed all but the semiconductor's middle in r²SCAN (PAW, 480 eV). A barrier joins r²SCAN's Fermi level to the bulk's HSE06 band edges through the electrostatic potential in that middle, with spin–orbit coupling in the valence edge. It is the named face's, and the interface energy is the mean of that face's and the opposite one's. The interface energy is against the bulk semiconductor and the strained contact, whose strain energy is the learned potential's, at the chemical potentials given, which are in the middle of any range that is left free, and against the pure element for any added atoms. That with no reservoir has each cell at the potentials that favour it least, of those that the two crystals allow. A relaxation has settled once its forces are under 0.12 eV/Å and the next step promises under 0.03 eV, or once they are under 0.35 eV/Å and two steps have gained under 0.03 eV.", "check_against_measurements": {"summary": "This method failed its comparison with measurements on such contacts. Against published electron barriers of 13 contacts on GaN and AlN, it was 1.16 eV off (root mean square), though studies of n-type and p-type layers differ by more than that among themselves. Within one study, the difference between two contacts was 1.00 eV off, which is worse than the 0.42 eV of predicting none. AlGaN₂, BN, most compounds and interface energies are unchecked. That comparison came before the search was made to favour stoichiometric faces, and a rerun of most of its cases was still worse than predicting none. The calculated gaps of GaN and AlN are 3.15 and 5.61 eV, against a measured 3.43 (Liu et al., MRS Proceedings) and 6.02 (Physical Review B 82, 075208, 2010). So these values are this method's, and aren't known to be a real contact's.", "properties": {}}, "notes": ["with one cell, the barrier is that of the arrangement found, and another search could give a different one", "on this polar face the barrier is rough, as the potential's slope in the semiconductor's middle is followed in a straight line to the face", "every interface is clean and at 0 K; the search lets the outer 3 to 4 Å of each crystal mix, which for a reactive metal can take up most or all of the contact, as that may be only 11 Å thick", "the search is short and can miss the lowest arrangement, and the barriers have no image lowering or band bending", "the k-mesh is shifted to leave out the zone's centre, so states at a band's very edge aren't sampled; a negative barrier means that the Fermi level lies in the band, and its size is rough", "VASP supplied the band edges' small steps from the k-mesh to the true extrema, and the spin–orbit shift", "in choosing the cells, any more or less N than a stoichiometric face has was priced at whichever end of the semiconductor's range of chemical potentials favours it least", "the search could add or remove outer atoms, so the element that meets the contact needn't be the one that usually ends this face"], "electron_barrier_eV": 2.92, "hole_barrier_eV": 2.69, "hse06_band_gap_eV": 5.61, "interface_energy_J_per_m2": 1.26, "interface_energy_with_no_reservoir_J_per_m2": 1.29, "values_are": "means over the cells", "cells_without_a_result": 0, "barrier_standard_error_eV": 0.27, "barrier_standard_error_is": "from the 0.27 eV by which such a contact's cells usually scatter", "chemical_potentials_against_the_elements_eV": {"Al": -1.63, "N": -1.63, "La": -0.05, "Os": -0.02}, "cells": [{"contact_face": "(111)", "contact_strains_percent": [-1.5, -1.5], "area_angstrom2": 25.1, "formula": "Al27La9N27Os13", "electron_barrier_eV": 2.92, "hole_barrier_eV": 2.69, "interface_energy_J_per_m2": 1.26, "rough_electron_barrier_at_the_opposite_face_eV": 2.97, "k_mesh": [6, 6, 1], "largest_force_eV_per_angstrom": 0.142, "relaxation_settled": true, "thickest_mixed_layer_angstrom": 0.0, "contact_atoms": 22, "contact_atoms_over_3.6_angstrom_from_the_semiconductors": 19, "structure_from_the_learned_potential": {"lattice_angstrom": [[0.0, 5.38, 0.0], [-4.659, -2.69, 0.0], [-1.462, -0.712, 41.764]], "species": ["Os", "Os", "Os", "La", "Os", "La", "La", "N", "N", "N", "Al", "Al", "Al", "N", "N", "N", "Al", "Al", "Al", "N", "N", "N", "Al", "Al", "Al", "N", "N", "N", "Al", "Al", "Al", "N", "N", "N", "Al", "Al", "Al", "N", "N", "N", "Al", "Al", "Al", "N", "N", "N", "Al", "Al", "Al", "N", "N", "N", "Al", "Al", "Al", "N", "N", "N", "Al", "Al", "Al", "La", "Os", "La", "Os", "Os", "Os", "La", "Os", "La", "Os", "Os", "Os", "La", "Os", "La"], "cartesian_positions_angstrom": [[-2.266, -0.35, -17.43], [-2.429, 2.202, -17.369], [-4.616, -1.909, -17.357], [-0.034, 3.532, -15.565], [-3.103, 3.61, -15.229], [-1.559, 0.896, -14.558], [-3.104, 3.585, -12.02], [-3.104, -0.059, -10.31], [-4.613, -2.662, -10.309], [-1.604, 2.712, -10.309], [-3.109, 1.723, -9.653], [-0.058, 1.825, -9.653], [-1.494, -0.866, -9.652], [-3.107, 1.78, -7.766], [-0.01, 1.798, -7.767], [-1.543, 4.486, -7.766], [-3.106, -0.008, -7.166], [-1.559, 2.69, -7.166], [-4.654, -2.688, -7.166], [-3.105, -0.003, -5.274], [0.001, 0.0, -5.274], [-1.555, 2.688, -5.274], [-0.0, 1.793, -4.677], [-1.552, 4.481, -4.677], [-3.107, 1.791, -4.677], [0.0, 1.793, -2.781], [-1.553, 4.483, -2.781], [-3.106, 1.793, -2.781], [-3.106, 0.0, -2.193], [0.0, 0.0, -2.193], [-1.553, 2.69, -2.193], [-3.106, 0.0, -0.294], [0.0, 0.0, -0.294], [-1.553, 2.69, -0.294], [0.0, 1.793, 0.294], [-1.553, 4.483, 0.294], [-3.106, 1.793, 0.294], [0.0, 1.793, 2.193], [-1.553, 4.483, 2.193], [-3.106, 1.793, 2.193], [-3.106, 0.0, 2.781], [0.0, 0.0, 2.781], [-1.553, 2.69, 2.781], [-3.106, 0.0, 4.684], [-0.0, 0.0, 4.716], [-1.553, 2.69, 4.674], [-0.005, 1.813, 5.263], [-1.568, 4.47, 5.264], [-3.087, 1.788, 5.264], [-3.072, 1.784, 7.177], [-0.007, 1.83, 7.176], [-1.58, 4.46, 7.177], [-0.0, 0.002, 7.617], [-3.106, 0.002, 7.772], [-1.552, 2.691, 7.821], [-0.0, 5.381, 9.447], [-3.108, 0.002, 9.734], [-1.553, 2.69, 9.858], [-1.452, -0.763, 10.283], [-3.273, 1.818, 10.288], [-4.594, -1.052, 10.292], [-1.559, 2.689, 12.674], [-4.662, -2.688, 12.746], [-3.118, -0.003, 13.425], [-0.731, 4.136, 15.233], [-3.158, 2.69, 15.28], [-0.765, 1.309, 15.282], [-3.135, -0.017, 16.954], [-1.589, 2.66, 17.373], [-0.033, 5.353, 18.11], [-2.202, 1.587, 19.705], [-2.362, -1.259, 19.846], [-4.572, 0.024, 19.856], [0.002, 0.04, 21.523], [-3.096, 0.054, 22.0], [-1.548, 2.729, 22.689]]}, "structure_relaxed_in_r2scan": {"lattice_angstrom": [[0.0, 5.38, 0.0], [-4.659, -2.69, 0.0], [-1.494, -0.726, 42.074]], "species": ["Os", "Os", "Os", "La", "Os", "La", "La", "N", "N", "N", "Al", "Al", "Al", "N", "N", "N", "Al", "Al", "Al", "N", "N", "N", "Al", "Al", "Al", "N", "N", "N", "Al", "Al", "Al", "N", "N", "N", "Al", "Al", "Al", "N", "N", "N", "Al", "Al", "Al", "N", "N", "N", "Al", "Al", "Al", "N", "N", "N", "Al", "Al", "Al", "N", "N", "N", "Al", "Al", "Al", "La", "Os", "La", "Os", "Os", "Os", "La", "Os", "La", "Os", "Os", "Os", "La", "Os", "La"], "cartesian_positions_angstrom": [[-2.295, -0.406, -17.636], [-2.399, 2.184, -17.592], [-4.647, -1.892, -17.59], [-0.024, 3.546, -15.822], [-3.097, 3.621, -15.443], [-1.547, 0.914, -14.843], [-3.105, 3.591, -12.018], [-3.104, -0.051, -10.282], [-4.616, -2.662, -10.282], [-1.598, 2.715, -10.283], [-3.106, 1.728, -9.65], [-0.057, 1.827, -9.648], [-1.495, -0.864, -9.648], [-3.108, 1.778, -7.749], [-0.012, 1.803, -7.748], [-1.538, 4.489, -7.748], [-3.104, -0.01, -7.17], [-1.563, 2.693, -7.17], [-4.651, -2.683, -7.17], [-3.105, -0.001, -5.268], [0.001, 0.002, -5.268], [-1.555, 2.69, -5.268], [-0.0, 1.794, -4.682], [-1.552, 4.483, -4.683], [-3.106, 1.793, -4.682], [0.0, 1.793, -2.781], [-1.553, 4.483, -2.781], [-3.106, 1.793, -2.781], [-3.106, 0.0, -2.193], [0.0, 0.0, -2.193], [-1.553, 2.69, -2.193], [-3.106, 0.0, -0.294], [0.0, 0.0, -0.294], [-1.553, 2.69, -0.294], [0.0, 1.793, 0.294], [-1.553, 4.483, 0.294], [-3.106, 1.793, 0.294], [0.0, 1.793, 2.193], [-1.553, 4.483, 2.193], [-3.106, 1.793, 2.193], [-3.106, 0.0, 2.781], [0.0, 0.0, 2.781], [-1.553, 2.69, 2.781], [-3.105, -0.001, 4.673], [0.002, 0.001, 4.705], [-1.553, 2.691, 4.664], [-0.004, 1.814, 5.273], [-1.567, 4.47, 5.273], [-3.085, 1.786, 5.273], [-3.068, 1.785, 7.171], [-0.007, 1.83, 7.171], [-1.58, 4.457, 7.17], [0.001, 0.001, 7.634], [-3.104, 0.002, 7.796], [-1.551, 2.691, 7.854], [0.002, 5.382, 9.449], [-3.104, 0.002, 9.734], [-1.551, 2.692, 9.867], [-1.447, -0.756, 10.312], [-3.275, 1.815, 10.311], [-4.589, -1.052, 10.311], [-1.551, 2.692, 12.688], [-4.658, -2.691, 12.767], [-3.102, 0.006, 13.472], [-0.742, 4.102, 15.29], [-3.164, 2.684, 15.298], [-0.752, 1.29, 15.294], [-3.137, -0.036, 17.027], [-1.598, 2.63, 17.437], [-0.037, 5.336, 18.172], [-2.244, 1.52, 19.802], [-2.369, -1.297, 19.887], [-4.589, 0.004, 19.904], [-0.018, 0.018, 21.604], [-3.125, 0.021, 22.13], [-1.567, 2.716, 22.746]]}}], "run_times": ["structure search with the learned potential PET-MAD (76 atoms): 341 s on 16 vCPUs (Intel Xeon).", "r²SCAN relaxation in our DFT code (76 atoms): 284 s on 16 vCPUs (Intel Xeon).", "r²SCAN single point in our DFT code (76 atoms): 226 s on 16 vCPUs (Intel Xeon)."]}